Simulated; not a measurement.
{"guest": "F", "face": "IrAl(110)", "about": "F on the face and between the atoms under it. That bears on whether it gathers at the face of a growing film of IrAl, or is buried in it. The face was cut from the crystal with a = 3.01 Å, with Al and Ir outermost.", "coverage": "3 F atoms in the cell, or 5.9 on each nm². One goes under the face while the others stay on their sites.", "method": "Plane-wave PAW DFT in VASP 6.6.1, with its usual datasets at 450 eV. rev-vdW-DF2 made the structures, from the proposals of the learned potential PET-MAD. RPBE, BEEF-vdW and r²SCAN+rVV10 are single points on those, with all lengths scaled to each one's own lattice. The face is an ideal one, in a small cell with no other defect, and energies are electronic unless they say otherwise. The slab is Al24Ir24, 10.8 Å thick with its lowest 16 atoms held, in a cell of 0.51 nm² by 24.1 Å. Its k-mesh is 3×3 for structures and 5×5 for energies, which are extrapolated from a Gaussian smearing of 0.2 eV, and have a dipole correction. The slab's runs have no spin, and each state was tested for a magnet from one start in rev-vdW-DF2. Against rev-vdW-DF2's, lengths are +0.8% in RPBE, +0.5% in BEEF-vdW, -0.5% in r²SCAN+rVV10. A depth is measured from the surface that a ball of radius 4 Å traces as it rolls over the film's nuclei. An atom is on the face where that is negative, shallow down to 2.15 Å, and deep from there to 4.3 Å.", "search": "PET-MAD relaxed 64 layers on the lone atom's sites, and DFT 3 of them. The layer is the lowest whose atoms all stay apart and on the face. The atom that goes under is PET-MAD's most weakly bound, among those whose removal moves no other by over 0.9 Å, if there are any. PET-MAD relaxed 406 starts of that atom, on the face and under it, and found 47 minima that leave the other atoms on their sites. DFT relaxed the lowest few of each zone, and also started in up to three shallow holes where PET-MAD has no minimum. A zone's state is the lowest that ended there. Any structure in which whole planes of the film had slid was set aside, even if lower, since these values are for the unfaulted film. PET-MAD then tried 62 bands between near minima, and 48 pushes of the atom. A top is the highest saddle that DFT converged on the lowest route that was found between two states, and was followed down on both sides. A route may begin at any site on the face whose depth is less than −0.8 Å, since moves along the face are taken to be easier. A lower state or route may exist, and a hop this near the face needn't have the bulk's barrier. Last, as a test, each buried state with a film atom over 0.6 Å off its clean site was shaken at random, by about 0.08 Å an atom, and relaxed again. One such shake can miss an unstable state.", "known_errors": ["Our check against measurements, mostly quoted ones, had only lone atoms in pure metals, with no halogen and only two on a lattice site. It added the interstitials' zero-point energies. For the deepest H's energy against the enthalpy of solution in the bulk, in 14 cases (H), rev-vdW-DF2 was off by a mean 0.11 eV (24% of their mean size), and by 21% in the changes between them, which met our mark. The first figure is 42% in RPBE, 52% in BEEF-vdW and 23% in r²SCAN+rVV10. For the face's state against the deepest, beside the enthalpy of segregation, in 15 cases (C, S, Si and H), rev-vdW-DF2 was off by a mean 0.29 eV (23% of their mean size), and by 56% in the changes between them, which missed our mark. The first figure is 25% in RPBE, 25% in BEEF-vdW and 30% in r²SCAN+rVV10. Those on a lattice site were off by 0.70 eV (50%) and 0.75 eV (79%), against measurements that we had marked beforehand as weak.", "For the barriers against measured ones, most of which are of diffusion in the bulk and were set beside the inner hop's, in 15 cases (C, H, N and O), rev-vdW-DF2 was off by a mean 0.24 eV (18% of their mean size), and by 34% in the changes between them, which missed our mark. The first figure is 17% in RPBE, 19% in BEEF-vdW and 19% in r²SCAN+rVV10.", "In random samples, the differences between a case's states and tops moved by a mean 0.01 eV (1% of their mean size) and at most 0.10 eV, in 174 cases, with two more k-points each way in rev-vdW-DF2. Lone atoms' formation energies then moved by a mean 0.01 eV (1% of their mean size) and at most 0.14 eV, in 171 cases. The Bader charges' grid wasn't tested.", "Our DFT code, a second code with its own datasets, differed on the energies between states and tops by a mean 0.02 eV (1% of their mean size) and at most 0.14 eV, in 122 cases, and in r²SCAN+rVV10 by a mean 0.02 eV (1% of their mean size) and at most 0.15 eV, in 122 cases. It didn't repeat the formation energies.", "On lattice sites, a larger slab moved those differences in rev-vdW-DF2 by a mean 0.11 eV (13% of their mean size) and at most 0.53 eV, in 18 cases, and the formation energies by a mean 0.09 eV (5% of their mean size) and at most 0.59 eV, in 20 cases.", "Between the atoms, a larger slab moved those differences in rev-vdW-DF2 by a mean 0.08 eV (4% of their mean size) and at most 0.37 eV, in 9 cases, and the formation energies by a mean 0.05 eV (4% of their mean size) and at most 0.20 eV, in 9 cases.", "With three times the starts, on the same potential, 1 of 119 states and 1 of 15 tops were new or over 0.05 eV lower."], "states": {"on the face": {"mean_formation_energy_eV": {"from": "HF less ½ H2, in the gas", "rev-vdW-DF2": -0.82, "RPBE": -0.55, "BEEF-vdW": -0.83, "r²SCAN+rVV10": -0.89, "range": "0.34 eV, 44% of their mean size", "signs": "agree"}, "in_rev-vdW-DF2": {"depth_Å": -1.69, "height_over_the_clean_face's_outermost_atoms_Å": 2.31, "nearest_neighbours_Å": {"Al": [1.69]}, "nearest_other_guest_Å": 4.57, "bader_charge_e": -0.84, "largest_move_of_a_film_atom_Å": 0.62, "strain_energy_of_the_film_without_its_guests_on_the_structures_mesh_eV": 1.1, "wavenumbers_cm-1": "30i 45 573", "it_and_its_neighbours_Å": "F 0.00 0.00 2.31; Al -0.01 -0.01 0.62; F 1.29 4.27 1.31; F 3.60 2.63 1.31"}}, "shallow": {"energy_over_that_on_the_face_eV": {"rev-vdW-DF2": 4.9, "RPBE": 5.21, "BEEF-vdW": 5.09, "r²SCAN+rVV10": 5.2, "range": "0.31 eV, 6% of their mean size", "signs": "agree"}, "in_rev-vdW-DF2": {"depth_Å": 1.45, "height_over_the_clean_face's_outermost_atoms_Å": -1.33, "nearest_neighbours_Å": {"Al": [1.85, 1.9], "Ir": [2.19, 2.23]}, "nearest_other_guest_Å": 5.14, "bader_charge_e": -0.91, "largest_move_of_a_film_atom_Å": 0.6, "strain_energy_of_the_film_without_its_guests_on_the_structures_mesh_eV": 2.39, "wavenumbers_cm-1": "317 350 392", "it_and_its_neighbours_Å": "F 0.00 0.00 -1.33; Al -0.99 -1.34 -2.12; Al 0.23 0.40 0.51; Ir 1.86 -0.28 -2.44; Ir -0.94 1.68 -2.45; F 3.54 -2.46 1.52; F 3.14 2.77 1.65"}}, "deep": {"energy_over_that_on_the_face_eV": {"rev-vdW-DF2": 5.09, "RPBE": 5.38, "BEEF-vdW": 5.26, "r²SCAN+rVV10": 5.55, "range": "0.46 eV, 9% of their mean size", "signs": "agree"}, "in_rev-vdW-DF2": {"depth_Å": 2.72, "height_over_the_clean_face's_outermost_atoms_Å": -2.86, "nearest_neighbours_Å": {"Al": [1.79, 1.8]}, "nearest_other_guest_Å": 4.83, "bader_charge_e": -0.95, "largest_move_of_a_film_atom_Å": 0.79, "strain_energy_of_the_film_without_its_guests_on_the_structures_mesh_eV": 4.22, "wavenumbers_cm-1": "266 341 494", "it_and_its_neighbours_Å": "F 0.00 0.00 -2.86; Al 0.93 1.33 -2.11; Al -0.35 -0.50 -4.55; F -1.88 -0.19 1.59; F 0.44 -1.83 1.59"}}}, "barriers": {"rates": "By transition-state theory for one atom, at kT/h over the highest in free energy of the top and the two states, with no tunnelling or count of equivalent paths. Only that atom vibrates, harmonically and as in rev-vdW-DF2, with modes under 50 cm⁻¹ raised to that. At a top it has the two modes across its own motion.", "°C": [200, 300, 400], "from the face to the shallow state": {"route": "PET-MAD's route has 2 saddles, of which DFT tried the highest 1.", "inward": {"barrier_eV": {"rev-vdW-DF2": 4.95, "RPBE": 5.25, "BEEF-vdW": 5.12, "r²SCAN+rVV10": 5.28, "range": "0.33 eV, 6% of their mean size"}, "rev-vdW-DF2_zero_point_change_to_the_top_eV": 0.01, "rev-vdW-DF2_prefactor_at_300_°C_per_s": "3.3e+11", "log10_rate_constant_per_s": {"rev-vdW-DF2": [-41.3, -32.1, -25.6], "RPBE": [-44.5, -34.7, -27.8], "BEEF-vdW": [-43.1, -33.5, -26.9], "r²SCAN+rVV10": [-44.7, -34.9, -28.0], "range": [3.4, 2.8, 2.4]}}, "outward": {"barrier_eV": {"rev-vdW-DF2": 0.05, "RPBE": 0.04, "BEEF-vdW": 0.03, "r²SCAN+rVV10": 0.08, "range": "0.05 eV, of values near zero"}, "rev-vdW-DF2_zero_point_change_to_the_top_eV": -0.02, "rev-vdW-DF2_prefactor_at_300_°C_per_s": "6.3e+12", "log10_rate_constant_per_s": {"rev-vdW-DF2": [12.4, 12.5, 12.6], "RPBE": [12.5, 12.6, 12.6], "BEEF-vdW": [12.6, 12.7, 12.7], "r²SCAN+rVV10": [12.1, 12.3, 12.4], "range": [0.5, 0.4, 0.3]}}, "top_in_rev-vdW-DF2": {"depth_Å": 1.22, "height_over_the_clean_face's_outermost_atoms_Å": -1.12, "nearest_neighbours_Å": {"Al": [1.86, 1.88], "Ir": [2.15]}, "nearest_other_guest_Å": 4.83, "bader_charge_e": -0.93, "largest_move_of_a_film_atom_Å": 0.63, "strain_energy_of_the_film_without_its_guests_on_the_structures_mesh_eV": 2.57, "wavenumbers_cm-1": "361 405", "it_and_its_neighbours_Å": "F 0.00 0.00 -1.12; Al 0.03 0.75 0.58; Al -1.17 -1.05 -2.15; Ir 1.64 0.06 -2.51; F 3.38 -2.12 1.60; F 2.90 2.99 1.80"}, "minima_on_its_two_sides_in_rev-vdW-DF2": {"outer": {"is": "with a further guest on another site", "depth_Å": -1.53, "eV_against_the_top_on_the_structures_mesh": -4.78}, "inner": {"is": "shallow", "depth_Å": 1.44, "eV_against_the_top_on_the_structures_mesh": -0.04}}}, "from the shallow state to the deep state": "Unknown, which doesn't show that it's high. The search hadn't ended after 170 DFT calculations."}, "doubts": ["Some of these results are doubtful; see the notes after them."], "notes_on_the_results": {"doubts": ["The shallow state has a whole plane of the film shifted sideways by 0.3 Å, so its energy may depend on the slab's size.", "The deep state has a whole plane of the film shifted sideways by 0.5 Å, so its energy may depend on the slab's size.", "The deep state isn't the lowest that was found. A structure with one of the film's atoms moved by over 1.5 Å lies 2.74 eV lower, in rev-vdW-DF2 on the structures' mesh, and such structures weren't sought for themselves.", "The top before the shallow state has a whole plane of the film shifted sideways by 0.3 Å, so its energy may depend on the slab's size."]}, "run_times": ["rev-vdW-DF2 single points on a crystal at several volumes in VASP (2 atoms): 395 s on 16 vCPUs (AMD EPYC).", "RPBE single points on a crystal at several volumes in VASP (2 atoms): 24 s on 16 vCPUs (AMD EPYC).", "BEEF-vdW single points on a crystal at several volumes in VASP (2 atoms): 438 s on 16 vCPUs (AMD EPYC).", "r²SCAN+rVV10 single points on a crystal at several volumes in VASP (2 atoms): 107 s on 16 vCPUs (AMD EPYC).", "a search with the learned potential PET-MAD, 8 runs (48 to 51 atoms): 19 to 1,354 s each on 16 vCPUs (AMD EPYC, Intel Xeon).", "rev-vdW-DF2 relaxation of a slab in VASP, with the learned potential PET-MAD choosing the steps, 27 runs (48 to 51 atoms): 265 to 3,751 s each on 16 vCPUs (AMD EPYC, Intel Xeon).", "rev-vdW-DF2 single point on a slab in VASP, with Bader's charges by critic2, 7 runs (48 to 51 atoms): 287 to 458 s each on 16 vCPUs (AMD EPYC, Intel Xeon).", "RPBE, BEEF-vdW and r²SCAN+rVV10 single points on a slab in VASP, 5 runs (48 to 51 atoms): 1,167 to 2,159 s each on 16 vCPUs (AMD EPYC, Intel Xeon).", "rev-vdW-DF2 test for spin in VASP (48 atoms): 706 s on 16 vCPUs (AMD EPYC).", "rev-vdW-DF2 test for spin, force constants of a guest, and single point without it in VASP, 4 runs (51 atoms): 982 to 1,563 s each on 16 vCPUs (AMD EPYC, Intel Xeon).", "rev-vdW-DF2 search for a saddle in VASP, with the learned potential PET-MAD choosing the steps, 2 runs (51 atoms): 536 to 710 s each on 16 vCPUs (AMD EPYC).", "rev-vdW-DF2 relaxations from a saddle's two sides in VASP, with the learned potential PET-MAD choosing the steps (51 atoms): 1,724 s on 16 vCPUs (AMD EPYC).", "rev-vdW-DF2 band between two minima in VASP, with the learned potential PET-MAD choosing the steps, 2 runs (51 atoms): 4,018 to 7,329 s each on 32 vCPUs (Intel Xeon).", "rev-vdW-DF2 relaxation of a molecule, and its single points in four functionals, in VASP, 2 runs (2 atoms): 132 to 278 s each on 16 vCPUs (AMD EPYC, Intel Xeon)."]}